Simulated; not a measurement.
{"defect": "interstitial Na", "place": "2.2 Å into the amorphous SiO₂ from interface 2, strained Si₀.₇₅Ge₀.₂₅(001) under SiO₂", "stack": "SiO₂ on strained Si₀.₇₅Ge₀.₂₅(001)", "series": ["interstitial Na in a stack of SiO₂ on strained Si₀.₇₅Ge₀.₂₅(001), by its depth at interface 2, strained Si₀.₇₅Ge₀.₂₅(001) under SiO₂"], "model": "The clean cell has 208 atoms and is 10.9 × 10.9 Å in the plane. It repeats 18 Å of Si₀.₇₅Ge₀.₂₅ and 12 Å of amorphous SiO₂, with no vacuum. In the plane the Si₀.₇₅Ge₀.₂₅ has r²SCAN's lattice constant of Si (a = 5.444 Å). The alloy is ordered, but its atoms that bond to the film's anions are all Si, and so are those that bear H. Its band edges are those of a 16-atom cell of another order, which in r²SCAN lay within 0.06 eV (about 10% of the gap) of the mean of six random 64-atom ones. The film is one small, fully bonded network of about 2.2 g/cm³, which stands in for the glass. The channel's atoms with one, two and three bonds to O number 2, 5 and 2 at interface 1, and 2, 5 and 0 at interface 2. The cell has the bonds of a model of SiO₂ on Si(001). That is one of 48 networks that were annealed by switching bonds under a model of springs, with six H atoms on chosen sorts of site. The learned potential PET-MAD relaxed the lowest, and r²SCAN chose among eight for a low energy, a clean gap, a small field in the channel and a usual density. The cell was aged until 47 anneals and pushes with PET-MAD proposed nothing that r²SCAN put 0.01 eV lower. r²SCAN then relaxed its atoms and its period. A real interface has many local structures, and this is only one. The disorder of so small a cell leaves a built-in field of about 0.5 V/nm in the film, in HSE06, which shifts its levels with depth. The alloy's order has two planes of pure Si and two of half Ge in turn, which a trend with depth will follow. The three planes beside interface 2 have no Ge.", "method": "Plane-wave PAW DFT in our DFT code, with waves that fade out about a cutoff of 510 eV and end at 561, the one k-point (¼, ¼, ¼) and 0.01 eV of Gaussian smearing. The meta-GGA r²SCAN and the screened hybrid HSE06 each relaxed all the atoms, at a fixed lattice. The learned potential PET-MAD, which knows no charge, relaxed 94 starts near this site and proposed 20 forms. Rough neutral single points, and then the relaxed states' orbitals, suggested which charges could be stable with the Fermi level between about -1.6 and 2.5 eV on HSE06's scale below. No charge past ±4 was tried, nor past ±2 in a cell that differs from the clean one only by an O atom or an added H. r²SCAN relaxed the likeliest forms, and some that were built by rule, with the charge +1 or 0. In each charge that it held, it also relaxed any new form among the lowest two that another learned potential found from those forms and 32 or more distortions. That search had two rounds, whose starts and forms are counted together, repeats included. The second had more and other distortions, and handed up to twice as many forms to r²SCAN. HSE06 relaxed the lowest of them and further starts, with the charge +1. Each charge's lowest state was then solved again, in every functional, with a free spin and a search for lower electronic states. A charge counts only if it stays at the defect. Its periodic images are removed by this study's own solution of Komsa and Pasquarello's model, with a Gaussian charge and a fitted dipole between layers of calculated permittivity, lined up at the far atoms. As a check, HSE06 relaxed each state again in a cell of twice the area, without that search. A layer's band edges are calculated apart, in the same functional on a k-mesh, and lined up by the potential at its inner atoms. They are the bulk material's, and lack a thin layer's confinement, though a monolayer's are those of the lone sheet. A crystal's have r²SCAN's shift from spin–orbit coupling, which nothing else has, and a glass's lie in the tails of its bands. No energy has vibrations or temperature.", "known_errors": "Against 10 measured levels of dangling bonds at Si and SiC under SiO₂, HSE06 was 0.58 eV off on average (28% of the gap). That failed our check, as it did no better between like cases than predicting no change. On Si its +1/0 levels were on average 0.31 eV too low (28%), and its 0/−1 levels 0.13 eV too high (12%). On SiC those of a C adatom over a second-layer C, which may not be the measured centre, were 2.01 eV too high (62%). Against 46 measured levels of main-group defects in bulk crystals, placed in the middle of such stacks' channels, HSE06 gave a value for 43, and was 0.13 eV off on average (7% of the gap). That missed our marks, but beat predicting no change between like cases. Against 24 measured levels of transition metals placed likewise, HSE06 was 0.18 eV off on average (13% of the gap). That passed our check. Against 9 measured levels in insulators, which are less surely assigned, HSE06 gave a value for 7, and was 0.54 eV off on average (8% of the insulator's calculated gap), mostly too low. That missed our marks, but beat predicting no change between like cases. Against 36 measured valence offsets at insulators, HSE06 was 0.73 eV off on average (36% of their size), mostly too low. That missed our marks, but beat predicting no change between like cases. HSE06's isotropic hyperfine couplings were a median of 22% from 9 measured ones. That missed our marks, but beat predicting no change between like cases. A 4×4 k-mesh moved r²SCAN's formation energies of seven defects by up to 0.03 eV (about 1%) in a stack on Si that is 12 Å wide, and a Si vacancy's by 0.18 eV (about 5%) in one of 11 Å. The search for forms had one round unless the method says two, and it can miss a lower one, above all in a glass. After one round, a harder search put some charge over 0.1 eV lower in r²SCAN in 18 of 70 random defects, by 0.55 eV on average (19% of those formation energies) and up to 1.3. After two, a third round did so in 8 of 50 others, by 0.47 eV on average (23% of those formation energies) and up to 1.0. A state with fewer than two unpaired electrons had our DFT code's light search for lower electronic states, and its standard one lowered none of 180 such states. In 139 defects, VASP's r²SCAN levels on the same structures differed by 0.02 eV on average (0.8% of the first layer's HSE06 gap).", "notes": ["Other charges were tried only in r²SCAN, which gave none that HSE06 took up. This cell can't show a shallow level.", "The defect may have further levels in its own layer's wider gap, since a charge whose orbital lies in the bands of Si₀.₇₅Ge₀.₂₅ can't be kept on it here."], "conventions": "Edges, levels and orbitals count from each functional's own valence edge of Si₀.₇₅Ge₀.₂₅, where that layer comes nearest to the defect. A formation energy has the Fermi level there, and exchanges atoms with bcc Na. A solid element has its r²SCAN structure, a dense k-mesh, and no spin unless it's Cr, Mn, Fe, Co or Ni. A hybrid's energy for a metal is a doubtful zero, as the program often warned there of an unstable state, and its search lowered Co and Ni by 0.1 to 0.3 eV an atom. Atoms keep their numbers in the clean stack. The near atoms' places count from the defect's centre, with z across the layers. Each is at its periodic image nearest that, so a bond may cross the cell's edge. An IAO charge is an atom's charge in our DFT code's intrinsic atomic orbitals.", "band_edges_eV": {"HSE06": {"Si₀.₇₅Ge₀.₂₅": {"valence": 0.0, "conduction": 0.91}, "amorphous SiO₂": {"valence": -4.26, "conduction": 3.22}}, "HISS": {"Si₀.₇₅Ge₀.₂₅": {"valence": 0.0, "conduction": 1.17}, "amorphous SiO₂": {"valence": -4.77, "conduction": 3.77}}, "TASK": {"Si₀.₇₅Ge₀.₂₅": {"valence": 0.0, "conduction": 0.84}, "amorphous SiO₂": {"valence": -4.01, "conduction": 4.49}}, "r²SCAN": {"Si₀.₇₅Ge₀.₂₅": {"valence": 0.0, "conduction": 0.57}, "amorphous SiO₂": {"valence": -3.64, "conduction": 2.72}}, "G₀W₀ from HSE06, in the bulk crystal, on HSE06's scale, with no like correction to the defect's levels": {"known_error": "G₀W₀'s edges aren't shown to be better than the hybrids'. It has no vertex terms or vibrations, its gap of Si is 1.41 eV, or 26% over the 1.12 measured at room temperature, and a start from r²SCAN made seven crystals' gaps 6 to 15% narrower.", "Si₀.₇₅Ge₀.₂₅": {"valence": -0.55, "conduction": 0.63}}}, "lowest held charges as the Fermi level rises through the gap of Si₀.₇₅Ge₀.₂₅": {"HSE06": ["+1"], "HISS": ["+1"], "TASK": ["+1"], "r²SCAN": ["+1"]}, "charge_states": [{"charge": "+1", "formation_energy_eV": {"HSE06": -1.6, "HISS": -1.86, "r²SCAN": -1.55}, "in_HSE06": {"net_spin_moment_mu_B": 0, "atoms": [{"atom": "Na209", "bonds_angstrom": {"O185": 2.24, "H110": 2.336, "O159": 2.368, "O146": 2.4}, "bond_angles_degrees": [85.8, 91.7, 103.4, 109.4, 118.3, 134.5], "iao_charge": 0.84}], "new_bonds_angstrom": {"H110–Na209": 2.34, "O146–Na209": 2.4, "O159–Na209": 2.37, "O185–Na209": 2.24}, "largest_move_of_a_host_atom_angstrom": {"within 5 Å": 0.08, "beyond": 0.05}, "included_correction_for_periodic_images_eV": 0.13, "near_atoms_angstrom": {"Na209": [0.0, 0.0, 0.0], "O185": [0.81, 1.51, 1.44], "H110": [-1.4, -0.91, 1.63], "O159": [-1.16, 0.13, -2.06], "O146": [1.02, -2.17, -0.07], "O170": [-2.19, 1.91, -0.35], "Si116": [-0.16, -3.07, -0.8], "O186": [-1.52, -2.83, 0.03], "Si140": [-2.28, 1.33, -1.88], "O199": [2.78, 1.66, -0.24], "Si129": [1.92, 2.55, 0.8], "Si8": [0.58, 1.06, 3.07], "Si118": [-0.55, -1.01, -3.1], "O194": [-0.38, -2.4, -2.26], "Si7": [-1.12, -0.67, 3.08], "O176": [0.89, -0.44, -3.47], "Si139": [2.33, -2.71, 0.79]}}, "change of HSE06's formation energy in a cell of twice the area, eV": -0.01, "higher_forms_without_the_electronic_search": {"r²SCAN": [{"eV_higher": 0.5, "net_spin_moment_mu_B": 0, "new_bonds_angstrom": {"O155–Na209": 2.35, "O165–Na209": 2.26, "O181–Na209": 2.66, "O184–Na209": 2.44, "O186–Na209": 2.48, "O202–Na209": 2.58}}]}}], "charges_tried_and_not_held": {"r²SCAN": {"0": "an electron lay in the stack's own empty states, wholly or in part"}}, "agreement_of_the_functionals": {"formation_energies_of_one_sign": "1 of 1"}, "run_times": ["r²SCAN relaxation in our DFT code (208 atoms): 37 s on 16 vCPUs (AMD EPYC).", "search of the defect's forms with the learned potential PET-MAD, 2 runs (209 atoms): 401 to 636 s each on 16 vCPUs (AMD EPYC).", "r²SCAN single point with a search for lower states in our DFT code (208 atoms): 97 s on 16 vCPUs (AMD EPYC).", "r²SCAN rough single points on the proposed forms in our DFT code, 4 runs (209 atoms): 45 to 94 s each on 16 vCPUs (AMD EPYC 9755, Intel Xeon 6975P-C).", "r²SCAN relaxation in our DFT code, 6 runs (209 atoms): 11 to 20 s each on one H100.", "relaxations with a learned potential, and not DFT, 2 runs (209 atoms): 7 to 12 s each on one shared H100.", "r²SCAN single point with a search for lower states in our DFT code (209 atoms): 11 s on one H100.", "HSE06 relaxation in our DFT code (208 atoms): 221 s on 16 vCPUs (AMD EPYC).", "HSE06 single point with a search for lower states in our DFT code, 2 runs (208 to 209 atoms): 30 to 34 s each on one H100.", "HSE06 relaxation in our DFT code, 3 runs (209 to 417 atoms): 14 to 29 s each on one H100.", "HISS single point with a search for lower states in our DFT code (209 atoms): 45 s on one H100.", "HISS single point with a search for lower states in our DFT code (208 atoms): 58 s on one H200.", "TASK single point with a search for lower states in our DFT code (209 atoms): 12 s on one H100.", "TASK single point with a search for lower states in our DFT code (208 atoms): 91 s on 16 vCPUs (AMD EPYC).", "HSE06 relaxation in our DFT code (416 atoms): 40 s on one H200."]}